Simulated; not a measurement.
{"material": "amorphous SiO₂/largely crystalline HfO₂ with an oxide layer of 75% Zr and 25% Lu", "family": "dipole layers between amorphous silica and largely crystalline hafnia", "design": {"dopant": "Zr", "codopant": "Lu", "share": 25}, "added_cations_1e14_per_cm2": {"Lu": 1.81, "Zr": 5.44}, "method": "Learned potentials made this structure. NEP89 quenched the two films, and PET-MAD relaxed them, and then, with every mass set to 25 u, melted the middle of the stack at 5000 K, held it at 3200 K for 4.5 ps, cooled it to 1400 K in 9 ps and then to 100 K, and relaxed it. r²SCAN at 500 eV (PAW, Γ point, dipole correction) then relaxed it for up to 12 steps, towards 0.12 eV/Å. Atoms tagged 0 stayed where the potentials put them, and those tagged 2 moved as one body. The undoped stacks' and crystalline oxides' values were calculated beforehand in the DFT code, with the same PAW files. A threshold shift is the vacuum step of a blank, which is the same stack with a layer of HfO₂, less this stack's.", "check_against_measurements": "This method missed its check: for six elements, differences between mean shifts were 0.32 V off, where 0.25 was allowed and predicting no change gives 0.44. That supports a large change's direction, and not its size. The other quantities are unchecked. No measured shift was compared for Lu. No measured shift was compared for Zr.", "limits": "There is no silicon channel, gate metal or fixed charge, and the layer was put at the interface by hand. The potentials have no explicit long-range electrostatics. PET-MAD's energies favour large dipoles more than r²SCAN's do, so it probably exaggerates differences between layers. The slab's free faces can set its gap. The melt's height is fixed by an assumed volume for each oxide, which the added thickness mostly repeats.", "note": "This is one small glass. Its step scatters from glass to glass by 0.6 to 1.2 V, depending on the layer, so only the mean of many is a prediction. A state's shares are as the DFT code divides it among the atoms, and another division would give other shares.", "zero_of_the_shifts": "The blank only adds HfO₂ to HfO₂, which should shift nothing, yet its vacuum step lies 0.26 ± 0.05 V from that of the stack with no layer, for an unknown cause. So the zero of these shifts is unsure by about that much, and those from the blank were mostly more negative than the measured ones. This layer's mean shift is negative from the blank and positive from the stack with no layer, so the calculation doesn't show which way it moves a threshold.", "threshold_shift_of_all_cells_V": {"mean": -0.093, "standard_error": 0.061, "cells": 127, "mean_from_the_stack_with_no_layer": 0.165}, "r2SCAN": {"vacuum_step_hafnia_less_silica_eV": -1.599, "slab_gap_eV": 4.249, "highest_filled_state_shares": {"O": 0.95, "Si": 0.0, "Hf": 0.04, "Zr": 0.0, "Lu": 0.01}, "lowest_empty_state_shares": {"O": 0.29, "Si": 0.01, "Hf": 0.05, "Zr": 0.65, "Lu": 0.0}, "threshold_shift_V": 0.171, "largest_force_left_eV_per_angstrom": 0.113, "dopants": {"Lu": {"effective_coordination_number": 6.68, "oxygen_bond_angstrom": 2.265, "share_of_its_oxygens_on_Si": 0.42, "share_of_its_oxygens_on_Hf": 0.67}, "Zr": {"effective_coordination_number": 4.85, "oxygen_bond_angstrom": 2.067, "share_of_its_oxygens_on_Si": 0.58, "share_of_its_oxygens_on_Hf": 0.46}}, "Si_O_Si_bridges": 39, "oxygens_on_one_Si": 18, "O_O_bonds": 0}, "structure_from_the_learned_potentials": {"cell_angstrom": [10.5, 10.5, 29.0], "elements": "O Si Si Si O O O Si O O O Si Si O Si O Si Si Si O Si O O Si O O O Si Si O O O O O Si O O Si O O Si O O O O Si O O Si O O O O Si O Si O O O Si Si O O Si O O O O O O O O O O O O O O O Hf O O O Hf O O O Hf O O Hf O Hf O O O O Hf O O O Hf O O Hf O O Hf Hf Hf O O O Hf O Hf O O O O O Hf Hf Hf Hf O O O Hf Hf O O Hf O O O Hf Hf Hf O Hf O O O Zr Lu O O O O O O O O Zr Zr Zr O O O O O Zr Zr O Lu O", "tags": "00111100000110111001000110100110001110100111110011010100111110001101111012212111111212121221211121122221122121122121221212122111122212221121222111111111111111111111111", "positions_angstrom": [[3.377, 3.662, 5.808], [4.443, 4.417, 6.791], [6.923, 6.301, 8.993], [3.874, 2.133, 11.511], [2.115, 1.557, 15.05], [2.053, 7.865, 11.502], [4.053, 10.207, 8.256], [3.452, 9.07, 7.253], [10.32, 10.194, 5.621], [0.429, 7.787, 6.904], [9.6, 4.135, 7.119], [1.297, 0.357, 14.291], [4.874, 10.295, 9.659], [0.727, 4.237, 5.164], [1.915, 5.351, 14.533], [4.034, 0.827, 10.58], [0.445, 7.968, 11.167], [1.226, 7.245, 8.253], [0.24, 4.218, 8.238], [0.546, 4.447, 14.504], [5.361, 7.169, 6.736], [0.87, 9.965, 8.076], [9.397, 2.346, 5.13], [5.38, 8.279, 11.987], [0.87, 1.067, 9.971], [4.699, 8.564, 6.349], [8.026, 2.338, 10.101], [9.644, 3.925, 5.532], [10.428, 0.563, 8.751], [1.652, 9.458, 14.997], [9.009, 0.043, 9.352], [4.219, 6.012, 6.669], [7.773, 5.666, 7.763], [6.551, 6.678, 5.744], [1.06, 1.556, 11.492], [4.641, 3.384, 10.862], [10.208, 3.748, 9.696], [0.819, 9.331, 6.576], [4.458, 1.795, 12.975], [2.749, 7.837, 8.091], [1.814, 3.294, 6.01], [7.982, 6.833, 10.04], [2.296, 2.583, 11.562], [5.007, 9.437, 13.045], [2.229, 5.812, 13.018], [2.951, 6.541, 11.768], [6.019, 4.172, 6.399], [0.948, 5.666, 8.349], [7.711, 0.737, 10.039], [6.33, 0.424, 9.278], [9.992, 1.498, 7.498], [10.083, 9.186, 11.907], [1.41, 1.772, 5.6], [4.432, 4.597, 9.816], [2.364, 9.515, 6.125], [7.235, 5.285, 6.254], [1.416, 0.457, 12.655], [8.545, 4.347, 11.763], [0.473, 7.91, 9.549], [9.173, 3.212, 10.84], [7.189, 3.076, 14.561], [4.112, 3.984, 8.316], [5.928, 7.349, 8.264], [10.37, 1.303, 5.916], [5.895, 5.294, 9.772], [10.04, 2.14, 11.847], [1.483, 3.366, 7.608], [4.416, 6.987, 12.294], [5.079, 8.905, 10.496], [10.241, 6.634, 11.719], [3.257, 5.581, 10.457], [8.346, 4.826, 5.137], [10.222, 0.805, 14.525], [3.369, 5.35, 22.052], [10.367, 0.099, 22.049], [6.861, 1.013, 18.114], [6.867, 7.877, 21.862], [5.411, 3.701, 19.626], [4.956, 4.751, 16.861], [3.278, 8.147, 19.506], [5.002, 6.786, 20.266], [3.071, 4.345, 19.207], [1.449, 9.078, 19.002], [10.368, 3.876, 23.438], [1.655, 6.866, 20.278], [8.616, 2.582, 23.809], [5.665, 2.987, 15.174], [1.618, 1.213, 22.332], [5.75, 7.112, 15.187], [5.117, 7.835, 23.817], [3.369, 3.874, 23.435], [8.648, 1.346, 20.225], [5.12, 1.212, 22.332], [10.072, 9.341, 16.879], [0.097, 4.44, 19.343], [8.175, 3.664, 19.002], [3.366, 2.623, 21.848], [8.654, 10.376, 17.886], [1.61, 1.741, 20.077], [1.622, 5.022, 23.869], [3.368, 0.096, 22.046], [8.618, 6.468, 22.349], [1.617, 2.582, 23.802], [4.03, 1.672, 17.806], [3.632, 2.518, 15.983], [8.618, 10.279, 23.866], [10.369, 5.352, 22.056], [6.852, 7.851, 19.738], [10.367, 9.132, 23.444], [5.719, 0.525, 13.848], [3.283, 6.732, 18.163], [5.118, 2.581, 23.804], [10.36, 2.627, 21.851], [8.855, 5.444, 18.404], [5.118, 5.021, 23.867], [10.484, 7.947, 19.766], [10.359, 7.879, 21.863], [8.615, 7.836, 23.824], [8.59, 9.09, 19.4], [6.867, 2.625, 21.849], [1.731, 6.489, 15.727], [8.617, 1.215, 22.334], [6.856, 2.303, 19.691], [5.12, 6.464, 22.345], [6.869, 3.874, 23.437], [5.288, 9.066, 19.216], [7.063, 9.266, 16.956], [8.739, 6.637, 20.172], [5.116, 10.353, 17.556], [3.368, 9.13, 23.441], [6.87, 5.35, 22.054], [1.619, 10.277, 23.863], [10.251, 2.545, 19.65], [5.117, 10.277, 23.864], [1.615, 7.836, 23.816], [8.62, 5.023, 23.87], [4.844, 5.379, 18.756], [3.498, 2.491, 19.694], [6.868, 9.13, 23.443], [7.373, 1.796, 13.605], [1.618, 6.465, 22.346], [6.869, 0.097, 22.049], [3.366, 7.875, 21.86], [2.047, 3.334, 16.908], [9.172, 5.203, 15.132], [1.56, 5.233, 17.947], [3.361, 9.272, 17.466], [8.764, 6.897, 14.056], [7.632, 9.726, 14.22], [9.952, 1.546, 17.841], [7.107, 4.695, 14.137], [8.55, 3.179, 15.434], [0.065, 6.915, 18.07], [7.57, 0.204, 11.564], [5.225, 5.228, 15.034], [1.434, 8.523, 16.775], [8.963, 0.01, 12.967], [4.858, 0.512, 15.623], [10.064, 4.586, 16.892], [3.308, 4.437, 14.799], [6.793, 6.256, 18.56], [5.078, 1.27, 20.253], [8.326, 6.36, 11.942], [7.49, 7.964, 15.377], [6.838, 7.704, 12.299], [0.184, 2.58, 16.045], [8.296, 6.382, 16.522]]}, "structure_after_r2SCAN": {"cell_angstrom": [10.5, 10.5, 29.0], "elements": "O Si Si Si O O O Si O O O Si Si O Si O Si Si Si O Si O O Si O O O Si Si O O O O O Si O O Si O O Si O O O O Si O O Si O O O O Si O Si O O O Si Si O O Si O O O O O O O O O O O O O O O Hf O O O Hf O O O Hf O O Hf O Hf O O O O Hf O O O Hf O O Hf O O Hf Hf Hf O O O Hf O Hf O O O O O Hf Hf Hf Hf O O O Hf Hf O O Hf O O O Hf Hf Hf O Hf O O O Zr Lu O O O O O O O O Zr Zr Zr O O O O O Zr Zr O Lu O", "tags": "00111100000110111001000110100110001110100111110011010100111110001101111012212111111212121221211121122221122121122121221212122111122212221121222111111111111111111111111", "positions_angstrom": [[3.377, 3.662, 5.808], [4.443, 4.417, 6.791], [6.95, 6.324, 8.984], [3.944, 2.161, 11.496], [2.325, 1.462, 14.902], [2.139, 7.908, 11.413], [4.053, 10.207, 8.256], [3.452, 9.07, 7.253], [10.32, 10.194, 5.621], [0.429, 7.787, 6.904], [9.6, 4.135, 7.119], [1.496, 0.27, 14.149], [4.919, 10.311, 9.63], [0.727, 4.237, 5.164], [2.117, 5.278, 14.344], [4.111, 0.856, 10.564], [0.522, 7.97, 11.128], [1.226, 7.245, 8.253], [0.24, 4.218, 8.238], [0.769, 4.353, 14.304], [5.361, 7.169, 6.736], [0.87, 9.965, 8.076], [9.397, 2.346, 5.13], [5.482, 8.302, 11.952], [0.925, 1.097, 9.91], [4.699, 8.564, 6.349], [8.053, 2.315, 10.164], [9.644, 3.925, 5.532], [10.428, 0.563, 8.751], [1.853, 9.355, 14.808], [9.038, 0.038, 9.388], [4.219, 6.012, 6.669], [7.773, 5.666, 7.763], [6.551, 6.678, 5.744], [1.161, 1.544, 11.43], [4.7, 3.429, 10.866], [10.239, 3.709, 9.684], [0.819, 9.331, 6.576], [4.559, 1.822, 12.948], [2.749, 7.837, 8.091], [1.814, 3.294, 6.01], [8.011, 6.89, 10.013], [2.363, 2.605, 11.528], [5.1, 9.457, 13.004], [2.316, 5.808, 12.846], [3.052, 6.592, 11.656], [6.019, 4.172, 6.399], [0.948, 5.666, 8.349], [7.722, 0.72, 10.052], [6.367, 0.451, 9.23], [9.992, 1.498, 7.498], [10.17, 9.183, 11.865], [1.41, 1.772, 5.6], [4.492, 4.611, 9.786], [2.364, 9.515, 6.125], [7.235, 5.285, 6.254], [1.588, 0.401, 12.514], [8.678, 4.347, 11.759], [0.474, 7.931, 9.52], [9.239, 3.176, 10.847], [7.43, 3.11, 14.356], [4.112, 3.984, 8.316], [5.928, 7.349, 8.264], [10.37, 1.303, 5.916], [5.965, 5.284, 9.76], [10.132, 2.096, 11.824], [1.483, 3.366, 7.608], [4.511, 7.01, 12.216], [5.177, 8.929, 10.462], [10.339, 6.613, 11.644], [3.34, 5.641, 10.349], [8.346, 4.826, 5.137], [10.427, 0.741, 14.406], [3.648, 5.312, 21.808], [10.647, 0.061, 21.805], [7.136, 1.006, 17.867], [7.146, 7.84, 21.618], [5.672, 3.666, 19.394], [5.078, 4.643, 16.639], [3.554, 8.112, 19.291], [5.272, 6.738, 20.027], [3.33, 4.324, 19.008], [1.719, 9.05, 18.813], [10.648, 3.838, 23.194], [1.927, 6.821, 20.04], [8.896, 2.544, 23.565], [5.925, 2.98, 14.981], [1.897, 1.175, 22.088], [5.924, 7.06, 15.104], [5.396, 7.797, 23.573], [3.648, 3.837, 23.191], [8.918, 1.293, 19.975], [5.399, 1.174, 22.088], [10.358, 9.327, 16.762], [0.357, 4.4, 19.119], [8.438, 3.626, 18.763], [3.646, 2.586, 21.604], [8.916, 10.35, 17.728], [1.883, 1.705, 19.848], [1.901, 4.985, 23.625], [3.647, 0.059, 21.802], [8.897, 6.43, 22.105], [1.896, 2.544, 23.558], [4.266, 1.652, 17.598], [3.876, 2.475, 15.763], [8.898, 10.241, 23.622], [10.648, 5.314, 21.812], [7.117, 7.813, 19.476], [10.646, 9.094, 23.2], [5.926, 0.546, 13.686], [3.546, 6.718, 17.926], [5.397, 2.543, 23.56], [10.64, 2.59, 21.607], [9.113, 5.402, 18.183], [5.398, 4.984, 23.623], [10.751, 7.912, 19.537], [10.638, 7.841, 21.619], [8.895, 7.798, 23.58], [8.872, 9.056, 19.23], [7.146, 2.588, 21.605], [1.952, 6.388, 15.549], [8.897, 1.177, 22.09], [7.126, 2.279, 19.449], [5.4, 6.426, 22.101], [7.149, 3.836, 23.193], [5.541, 9.037, 19.046], [7.326, 9.16, 16.878], [9.005, 6.595, 19.934], [5.362, 10.345, 17.409], [3.647, 9.093, 23.197], [7.149, 5.313, 21.81], [1.898, 10.24, 23.619], [10.527, 2.507, 19.421], [5.396, 10.239, 23.62], [1.895, 7.798, 23.572], [8.899, 4.986, 23.626], [5.09, 5.336, 18.522], [3.765, 2.469, 19.46], [7.148, 9.092, 23.199], [7.6, 1.83, 13.399], [1.898, 6.427, 22.102], [7.148, 0.059, 21.805], [3.645, 7.837, 21.616], [2.3, 3.316, 16.675], [9.433, 5.196, 14.945], [1.827, 5.204, 17.739], [3.62, 9.265, 17.294], [8.965, 6.923, 13.924], [7.781, 9.772, 14.167], [10.22, 1.528, 17.627], [7.321, 4.737, 13.97], [8.793, 3.186, 15.217], [0.346, 6.892, 17.837], [7.561, 0.128, 11.552], [5.407, 5.195, 14.832], [1.692, 8.465, 16.614], [9.085, 0.04, 12.893], [5.14, 0.508, 15.478], [10.315, 4.559, 16.678], [3.521, 4.38, 14.521], [7.041, 6.2, 18.33], [5.352, 1.224, 19.997], [8.42, 6.365, 11.885], [7.658, 7.928, 15.227], [6.931, 7.711, 12.32], [0.432, 2.545, 15.836], [8.534, 6.344, 16.338]]}, "run_times": ["melt and quench of 2 cells with the learned potential PET-MAD, 64 runs (167 atoms): 2,313 to 8,141 s each on 4 vCPUs (AMD EPYC, Intel Xeon).", "r²SCAN relaxation, 128 runs (167 atoms): 123 to 738 s each on 16 vCPUs (AMD EPYC, Intel Xeon).", "HSE06 single point, 4 runs (167 atoms): 659 to 696 s each on 16 vCPUs (AMD EPYC)."]}